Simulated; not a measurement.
{"formula": "HoCd", "space_group": "Pm-3m", "property": "surface energy and work function", "of": {"face": "(1 1 0)", "termination": "HoCd, with HoCd at 2.62 Å beneath it as cut"}, "method": {"name": "r²SCAN on a slab", "program": "our DFT code", "known_error": "In our r²SCAN tests, work functions were 0.2 eV too low on average and up to 0.7 (37 faces of 16 crystals), and five elements' mean surface energies within 21% of measurement; compounds' are untested."}, "notes": ["The surface stress is rough: in our test on one face of a metal, it went from 0.8 to 1.9 N/m with the mesh and the thickness.", "The cut breaks 20.6 Ho–Cd (3.21 Å), 10.3 Cd–Cd (3.70 Å) and 10.3 Ho–Ho (3.70 Å) bonds per nm², for the two new faces together.", "The slab is bare and stoichiometric. A learned potential (PET-OMat) chose its cut and starting positions, from which r²SCAN relaxed it. A reconstruction may have been missed, and no other thickness was tried.", "The remaining notes are on the crystal's structure and ground state.", "Ho is calculated as trivalent, with its 4f electrons held in the core, so their moment and levels are left out. Its PAW file is pslibrary's, regenerated with an added f projector that was set by agreement with VASP."], "values": {"surface_energy_J_per_m2": 1.11, "work_function_eV": 3.74, "tensile_surface_stress_averaged_over_directions_N_per_m": 1.0, "outer_atoms_move_out_from_slab_middle_A": {"Cd": -0.05, "Ho": -0.03}}, "structure": {"cell": {"a": 3.702}, "sites": [["Ho", "1a", 0, 0, 0], ["Cd", "1b", 0.5, 0.5, 0.5]], "relaxed_in": "r²SCAN", "starting_structure": "a calculated one from the Materials Project", "slab": {"atoms": 12, "thickness_A": 15.7, "surface_cell": {"a": 3.7, "b": 5.23, "gamma": 90.0}}}, "ground_state": {"method": "r²SCAN", "program": "our DFT code", "energy_above_hull_meV_per_atom": 0, "magnetic_order_without_4f_moments": "none"}, "run_times": {"this_property": ["The learned potential PET-OMat, first guess at the structure, which DFT may not use (2 atoms): 15 s on 4 vCPUs (Intel Xeon).", "The learned potential PET-OMat, screening and relaxations of candidate slabs, 3 runs (at most 112 atoms): from 17 s (1 face) to 34 s (7 faces) on 16 vCPUs, summing to 76 s.", "Our DFT code, r²SCAN relaxation in a fixed cell, 3 runs (cell with vacuum): from 16 s (14 atoms, 49 k-points, 4 steps) to 76 s (28 atoms, 28 k-points, 5 steps) on 16 vCPUs (Intel Xeon), summing to 1.9 min.", "Our DFT code, r²SCAN relaxation in a fixed cell (8 atoms, 100 k-points, cell with vacuum, 4 steps): 40 s on 4 vCPUs (Intel Xeon).", "Our DFT code, r²SCAN single point, 2 runs (cell with vacuum): 17 s (12 atoms, 165 k-points) and 52 s (28 atoms, 66 k-points) on 16 vCPUs (Intel Xeon).", "Our DFT code, r²SCAN single point, 6 runs: from 13 s (2 atoms, 4,050 k-points) to 77 s (4 atoms, 2,046 k-points) on 4 vCPUs (Intel Xeon), summing to 4.8 min.", "Together these used 92 vCPU-minutes.", "These runs were for 4 cuts of its faces together."]}}